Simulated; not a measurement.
{"formula": "B3N3H6Cl6", "space_group": "Pnma", "property": "relaxed structure and formation energy", "method": {"name": "r²SCAN+rVV10", "program": "dft", "known_error": "On molecular and organic crystals with hydrogen in our tests, none with a Hubbard U, it put 14 formation energies 0.1 eV per atom below their measured enthalpies, and made volumes 5% too small, on average. Its competing phases and elements may have used any of our builds. Put on one zero, their energies agreed within 0.13 meV per atom in nine of ten, but about one magnetic run in fifty ended in another state."}, "notes": ["A learned potential took the relaxation's first steps, and DFT finished it. No distortion of lower symmetry was looked for, except any that an order of spins or orbitals brings, so the crystal may be unstable against one.", "The hull is built from a list of measured and predicted phases of these elements, in the same method. Most of those were relaxed by a learned potential and then loosely by DFT, which in a few left the potential's cell as it was.", "The formation energy leaves out zero-point energy, which matters with so much hydrogen, and in our tests those of compounds rich in N–H bonds lay 0.06 to 0.19 eV per atom below their measured enthalpies.", "The cohesive energy is relative to free atoms, and not to free molecules.", "A label such as B1 counts that element's sites, in the structure's order.", "Our list of phases has no other structure of this formula, so none was compared.", "In a crystal of molecules, the gap in r²SCAN+rVV10 was typically 35 to 45% narrower than by G₀W₀ in our tests."], "structure": {"cell": {"a": 10.264, "b": 11.943, "c": 8.104}, "sites": [["B", "4c", 0.0394, 0.25, 0.2099], ["B", "8d", 0.1675, 0.1358, 0.9682], ["N", "4c", 0.2355, 0.25, 0.9234], ["N", "8d", 0.1136, 0.1434, 0.149], ["H", "4c", 0.2548, 0.25, 0.7996], ["H", "4c", 0.3266, 0.25, 0.9773], ["H", "8d", 0.055, 0.0747, 0.1671], ["H", "8d", 0.1907, 0.1302, 0.2274], ["Cl", "4c", 0.042, 0.25, 0.439], ["Cl", "4c", 0.3703, 0.25, 0.3665], ["Cl", "8d", 0.0354, 0.1059, 0.8212], ["Cl", "8d", 0.2077, 0.5239, 0.4669]], "relaxed_in": "r²SCAN+rVV10", "before_relaxation": {"source": "a measured one from the Crystallography Open Database", "space_group": "Pnma", "cell": {"a": 10.343, "b": 12.32, "c": 8.173}, "sites": [["B", "4c", 0.0402, 0.25, 0.2081], ["B", "8d", 0.1678, 0.1363, 0.9671], ["N", "4c", 0.2355, 0.25, 0.9226], ["N", "8d", 0.114, 0.1437, 0.1473], ["H", "4c", 0.25, 0.25, 0.802], ["H", "4c", 0.321, 0.25, 0.979], ["H", "8d", 0.053, 0.079, 0.161], ["H", "8d", 0.189, 0.134, 0.222], ["Cl", "4c", 0.0425, 0.25, 0.4349], ["Cl", "4c", 0.3726, 0.25, 0.368], ["Cl", "8d", 0.0372, 0.1066, 0.8215], ["Cl", "8d", 0.2087, 0.5255, 0.4652]]}}, "values": {"formation_energy_eV_per_atom": -0.983, "energy_above_hull_meV_per_atom": 16, "cohesive_energy_eV_per_atom": 4.05, "band_gap_eV": 6.45, "gap_is_direct": true, "least_direct_gap_eV": 6.45, "density_g_per_cm3": 1.96, "volume_Å3_per_atom": 13.8, "magnetic_order": "none", "dimensions_of_bonding": 0, "is_polar": false, "nearest_neighbours_Å": {"N–H": 1.02, "B–N": 1.56, "B–Cl": 1.84}, "neighbours": {"B1 and B2": "2 N at 1.56 to 1.57 Å (109° apart) and 2 Cl at 1.84 to 1.86 Å", "N1 and N2": "2 H at 1.02 to 1.03 Å (104° apart) and 2 B at 1.56 to 1.57 Å (B–N–B 120 to 121°)", "H1": "1 N at 1.02 Å", "H2 and H3": "1 N at 1.03 Å, facing 1 Cl at 2.31 to 2.35 Å (N–H···Cl 166 to 172°)", "H4": "1 N at 1.03 Å, facing 1 Cl at 2.59 Å (N–H···Cl 137°)", "Cl1, Cl2, Cl3 and Cl4": "1 B at 1.84 to 1.86 Å"}, "lowest_mixture_of_other_formulas": [{"formula": "BNH3Cl3", "space_group": "Pbca", "share_of_atoms": 0.889, "formation_energy_eV_per_atom": -0.949, "structure_is_by_analogy": true}, {"formula": "BN", "space_group": "P6_3/mmc", "share_of_atoms": 0.111, "formation_energy_eV_per_atom": -1.409, "structure_is_from": "the Materials Project"}], "energy_above_that_mixture_meV_per_atom": 16}, "measured": ["Measured at an unlisted temperature: a = 10.343 Å, b = 12.320 Å and c = 8.173 Å (Zeitschrift für Naturforschung B 32, 982, 1977; COD 7221350). The relaxed volume is 4.6% smaller. In the measured cell, the relaxed fractional coordinates put every atom within 0.08 Å of its measured place.", "Measured: density 1.87 g/cm³ (single crystal).", "Measured: volume 14.46 Å³/atom (diffraction)."], "notes_on_the_results": {"notes": ["Through its 2 N and 2 Cl, each B shares corners with 2 B (B–N–B 120 to 121°).", "The strongest bonds, judged by their lengths, form separate B₃N₃H₆Cl₆ groups, and the shortest contact between those is H–Cl at 2.31 Å. Between atoms other than H it is N–Cl at 3.34 Å.", "The formation energy is relative to α-rhombohedral B, N₂ molecules, H₂ molecules and Cl₂ molecules.", "The relaxed crystal is itself among the listed phases, one from the Materials Project, and the Materials Project or the COD lists a sample in its space group.", "No moments survive from a start with parallel spins.", "The band gap is direct, at Γ."]}, "run_times": {"relaxation_and_ground_state": ["The learned potential PET-MAD, first guess at the structure, which DFT may not use (72 atoms): 19 s on 4 vCPUs (AMD EPYC).", "r²SCAN+rVV10 single point (72 atoms, 12 k-points, spin-polarised): 20 s on 16 vCPUs (Intel Xeon).", "r²SCAN+rVV10 relaxation, 2 runs (72 atoms): 13 s (54 k-points, 2 steps) and 15 s (12 k-points, 7 steps) on 16 vCPUs (AMD EPYC).", "r²SCAN+rVV10 single point with band energies, 2 runs (72 atoms, 12 k-points): 13 s (bands at 5 k-points) and 26 s (bands at 48 k-points) on 16 vCPUs.", "Together these used 24 vCPU-minutes."]}}